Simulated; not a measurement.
{"formula": "MgZrCu3", "space_group": "Cmcm", "property": "plasma frequency and Fermi velocity", "method": {"name": "r²SCAN", "program": "The DFT code and BoltzTraP2 26.3.1", "known_error": "In our tests on 28 metals, its plasma frequencies missed the measured ones by 13% in the median and were mostly too high, most of all in the magnets Fe and FeSn, at 1.7 and 2.6 times the measured."}, "notes": ["BoltzTraP2 interpolated the bands from 837 irreducible k-points. The sums over the Fermi surface are at 300 K, without spin–orbit coupling. The plasma frequency is Drude's, unscreened. All electrons are taken to have one mean free path λ, which isn't calculated. Correlations that make electrons heavier are left out."], "values": {"plasma_frequency_eV": 4.28, "rms_fermi_velocity_1e5_m_per_s": 4.46, "resistivity_times_mean_free_path_1e-16_ohm_m2": 13.0, "lowest_plasma_frequency_eV": 3.69, "highest_plasma_frequency_eV": 5.09, "resistivity_times_mean_free_path_along_best_axis_1e-16_ohm_m2": 9.47, "resistivity_times_mean_free_path_along_worst_axis_1e-16_ohm_m2": 16.8}, "structure": {"cell": {"a": 2.88, "b": 25.021, "c": 4.266}, "sites": [["Mg", "4c", 0, 0.2133, 0.25], ["Zr", "4c", 0, 0.9262, 0.25], ["Cu", "4c", 0, 0.3256, 0.25], ["Cu", "4c", 0, 0.5247, 0.25], ["Cu", "4c", 0, 0.6233, 0.25]], "relaxed_in": "r²SCAN", "starting_structure": "a calculated one from the Alexandria database"}, "ground_state": {"method": "r²SCAN", "program": "dft", "energy_above_hull_meV_per_atom": 83, "magnetic_order": "none"}, "notes_on_the_results": {"notes": ["The plasma frequency is 5.09 eV along a, 3.94 along c and 3.69 along b, with a root mean square of 4.28. On their own k-mesh, these sums have 0.54 states per eV and atom at the Fermi level.", "The resistivity times λ is 9.47 × 10⁻¹⁶ Ω m² along a, 15.3 along c and 16.8 along b, with a harmonic mean of 13.0."]}, "run_times": {"this_property": ["r²SCAN single point with band energies, 5 runs (10 atoms, 405 k-points): from 13 s (bands at 837 k-points) to 20 s (bands at 351 k-points) on 16 vCPUs, summing to 76 s.", "BoltzTraP2, band interpolation and Boltzmann transport, 3 runs (10 atoms, 7 bands): from 6 s (135 irreducible k-points) to 7 s (837 irreducible k-points) on 4 vCPUs (Intel Xeon), summing to 19 s.", "Together these used 22 vCPU-minutes."]}}